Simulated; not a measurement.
{"formula": "Y4SiSe3", "space_group": "Cmmm", "property": "orbital make-up of the electronic states", "method": {"name": "r²SCAN, with Löwdin's projections of the states", "program": "our DFT code", "known_error": "In our tests on 61 crystals, our DFT code and VASP agreed within 0.05 eV on a centre and 1 point on a share nine times in ten, but another choice of orbitals often changes a share by 10 to 60% of itself, and typically moves a centre by 0.1 eV, or by 0.3 for an early metal's d and 0.7 for a metal's p."}, "notes": ["Our DFT code projects the states on free atoms' orbitals, made orthogonal by Löwdin's method, and our own script averages over energy, so counts and shares are approximate.", "A shell's centre is the mean energy of the middle 80% of its filled states, over all its element's atoms, and its marks are the means around their 10% and 90% points. Its count includes its share of the bonds, so a formally empty shell has one too.", "Energies are from the Fermi level, and states are counted down to −17 eV. A shell may have gaps between its marks, so its centre is a mean and needn't be a level. Weight in a distant band can pull a mark far out, and the centre too.", "Densities of states are of both spins, and are converged to about 5%, except beside narrow peaks and in dips. Those at the Fermi level are averaged over about 0.1 eV, so beside a steep edge they take in its tail.", "The rest of the states lies in shells that aren't named, such as most elements' outer s, or in no orbital, as between the atoms. Most metals' empty p shells aren't projected on, so their neighbours' counts and shares take in part of that weight.", "The d shell of Y is wide enough to take in part of the neighbours' states, so its weight in the filled states and at the Fermi level can be too high.", "These states are calculated without spin–orbit coupling, which would split Se 4p."], "structure": {"cell": {"a": 8.235, "b": 11.598, "c": 4.088}, "sites": [["Y", "4g", 0.2636, 0, 0], ["Y", "4j", 0, 0.259, 0.5], ["Si", "2c", 0.5, 0, 0.5], ["Se", "2d", 0, 0, 0.5], ["Se", "4e", 0.25, 0.25, 0]], "relaxed_in": "r²SCAN", "starting_structure": "a calculated one from the Alexandria database"}, "values": {"filled_shells": {"Y 4d": {"electrons_per_atom": 2.1, "centre_eV": null, "lower_mark_eV": null, "upper_mark_eV": -0.4}, "Si 3p": {"electrons_per_atom": 3.3, "centre_eV": -2.14, "lower_mark_eV": -3.5, "upper_mark_eV": -1.5}, "Se 4p": {"electrons_per_atom": 4.7, "centre_eV": -4.87, "lower_mark_eV": -5.9, "upper_mark_eV": -3.9}}, "states_at_the_fermi_level_per_eV_per_atom": 0.34, "mean_states_per_eV_per_atom_in_ranges_from_the_fermi_level": {"−1.5 to 0 eV": 0.2, "−0.3 to 0 eV": 0.33, "0 to 0.3 eV": 0.34, "0 to 1.5 eV": 0.52}, "shares_at_the_fermi_level_percent": {"Y 4d": 83, "Se 4p": 8, "Si 3p": 4, "the rest": 6}, "states_at_the_fermi_level_per_eV_per_atom_of_its_element": {"Y 4d": 0.57, "Si 3p": 0.1, "Se 4p": 0.07}}, "ground_state": {"method": "r²SCAN", "program": "our DFT code", "energy_above_hull_meV_per_atom": 3, "magnetic_order": "none"}, "notes_on_the_results": {"notes": ["Part of Y 4d lies far down, among the s bands, which pull its lower mark down to −9.4 eV, and can pull its centre too, which comes out at −3.48 eV, so neither is given as a value.", "Within 1.5 eV of the Fermi level the density of states, per eV and atom and averaged over about 0.1 eV, is highest (0.83) at the upper end of that range. Within 1.5 eV of the Fermi level it is lowest (0.080) at −1.10 eV."]}, "run_times": {"this_property": ["Our DFT code, r²SCAN single point with density of states (8 atoms, 324 k-points, 1,600-point k-mesh for the density of states): 30 s on 16 vCPUs (AMD EPYC)."]}}